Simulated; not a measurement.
{"formula": "Ba5As2O2", "space_group": "Ima2", "property": "second-order optical susceptibility", "method": {"name": "r²SCAN perturbation theory to third order, for the electrons at low frequency with the ions held, on the structure from r²SCAN+rVV10", "program": "The DFT code, with our own scripts for the figures over directions", "known_error": "In our tests on CdTe, ZnGeP₂, GaAs and ZnO, whose gaps in r²SCAN are under 1.5 eV, the largest entries were 1.2, 1.2, 1.35 and 3.2 times those measured with infrared light (ZnO's by Zu et al., arXiv:2304.14532), and a smaller entry was far rougher."}, "notes": ["The response has local fields but no excitons, and keeps r²SCAN's own gap, which is about 1.4 eV on its k-mesh, though a mesh can miss the band edges.", "d is half of χ⁽²⁾, in Voigt's notation with x, y and z along a, b and c. Symmetry, and Kleinman's at low frequency, gives the entries that aren't listed, and all change sign in the inverted crystal.", "A powder's d is Kurtz and Perry's root mean square over orientations, which ignores phase matching. The largest d is a size, without its sign.", "The remaining notes are on the crystal's structure and ground state.", "The gap in r²SCAN+rVV10 is typically 20 to 30% too narrow, by our tests."], "values": {"powder_d_pm_per_V": 17.8, "largest_d_with_pump_and_harmonic_polarised_alike_pm_per_V": 32.8, "light_polarised_for_that_d": "along c", "d_pm_per_V": {"d33": 32.8, "d31": 12.2, "d32": 1.74}, "refractive_indices_for_light_polarised": {"along a": 2.531, "along b": 2.599, "along c": 2.552}, "miller_ratio_pm_per_V": 0.104}, "structure": {"cell": {"a": 20.949, "b": 7.514, "c": 7.258}, "sites": [["Ba", "4b", 0.25, 0.1224, 0], ["Ba", "8c", 0.0109, 0.2456, 0.1398], ["Ba", "8c", 0.1413, 0.5526, 0.9161], ["As", "8c", 0.1092, 0.5158, 0.3832], ["O", "4a", 0, 0, 0.3949], ["O", "4b", 0.25, 0.0694, 0.3518]], "relaxed_in": "r²SCAN+rVV10", "starting_structure": "a calculated one from the Open Quantum Materials Database"}, "ground_state": {"method": "r²SCAN+rVV10", "program": "dft", "energy_above_hull_meV_per_atom": 21, "magnetic_order": "none"}, "notes_on_the_results": {"notes": ["Miller's ratio is the powder's d over the cube of the mean linear susceptibility. The run bounds its own numerical error at 0.06 pm/V in an entry of d."]}, "run_times": {"this_property": ["r²SCAN DFPT Raman tensors and χ⁽²⁾ with their ground state (18 atoms, 4×4×4 k-mesh, 6×6×6 k-mesh for the density and further k-points of its own for the field's response): 39 min on 16 vCPUs (Intel Xeon)."]}}